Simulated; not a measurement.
{"formula": "CuMg5Cl12", "space_group": "C2/m", "property": "magnetic ground state among collinear orders", "method": {"name": "r²SCAN+rVV10", "program": "dft", "known_error": "On insulators without a U in our tests, it told rightly whether a magnet has a net moment or is an antiferromagnet in 124 of 135, missed measured ordered moments by 0.4 μB on average, and gave an order to 9 of 22 that really have none. Its competing phases and elements may have used any of our builds. Put on one zero, their energies agreed within 0.13 meV per atom in nine of ten, but about one magnetic run in fifty ended in another state."}, "notes": ["The moments are spins alone, and a site's is that within a sphere whose radius is about 0.4 of its atom's shortest bond.", "A label such as Cl3 counts that element's sites, in the structure's order.", "Without a U, the gap in r²SCAN+rVV10 of a compound with moments on an open d shell can be several times too narrow."], "caution": "Some of these results are doubtful; see the notes after them.", "structure": {"cell": {"a": 6.316, "b": 10.676, "c": 11.821, "beta": 80.67}, "sites": [["Cu", "2a", 0, 0, 0], ["Mg", "2d", 0, 0.5, 0.5], ["Mg", "4g", 0, 0.3382, 0], ["Mg", "4h", 0, 0.1667, 0.5], ["Cl", "4i", 0.203, 0, 0.3826], ["Cl", "4i", 0.3897, 0, 0.8756], ["Cl", "8j", 0.1189, 0.1587, 0.1122], ["Cl", "8j", 0.2032, 0.333, 0.3818]], "relaxed_in": "r²SCAN+rVV10", "starting_structure": "a calculated one from the Alexandria database"}, "values": {"magnetic_order": "ferromagnetic", "kind_of_order_is_decided_in_this_method": false, "net_moment_μB_per_formula_unit": 1.0, "magnetisation_T": 0.03, "site_moments_μB": {"Cu": 0.6, "Cl3": 0.08}, "list_of_orders": [{"order": "spins opposed in half of the Cu–Cu pairs at 6.20 Å and all at 11.82 Å", "energy_meV_per_magnetic_atom": 0.0}, {"order": "spins opposed in none of the Cu–Cu pairs at 6.20 Å and all at 11.82 Å", "energy_meV_per_magnetic_atom": 0.0}, {"order": "parallel spins", "energy_meV_per_magnetic_atom": 0}, {"order": "spins opposed in half of the Cu–Cu pairs at 6.20 Å and none at 11.82 Å", "energy_meV_per_magnetic_atom": 0.0}, {"order": "spins opposed in all of the Cu–Cu pairs at 6.20 Å and all at 11.82 Å", "energy_meV_per_magnetic_atom": 0.4}]}, "ground_state": {"method": "r²SCAN+rVV10", "program": "dft", "energy_above_hull_meV_per_atom": 15}, "notes_on_the_results": {"notes": ["By their coarse meshes of k-points, the list's energies can be several meV off.", "The lowest orders that were compared lie within 1 meV per magnetic atom of each other, so in this method the crystal would order only below about 10 K, if at all, unless other pairs of spins couple more strongly.", "The crystal's relaxation moved far from the starting structure.", "The magnetic order is undecided, since the lowest states are too close to rank with confidence. One of them has opposed spins and no net moment, and the values are for another.", "This is the lowest state found from 11 collinear starts. The list's distances and energies, per Cu, are from rougher runs with fewer k-points, on the structure relaxed from parallel spins. With the full k-points, and relaxed only where that promised a gain, the best other state lies within 0.1 meV per Cu of it. The list leaves out further states, from +0.4 up."]}}